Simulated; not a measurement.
{"material": "amorphous SiO₂/largely crystalline HfO₂ with an oxide layer of 50% Dy and 50% Lu", "family": "dipole layers between amorphous silica and largely crystalline hafnia", "design": {"dopant": "Lu", "codopant": "Dy", "share": 50}, "added_cations_1e14_per_cm2": {"Dy": 3.63, "Lu": 3.63}, "method": "Learned potentials made this structure. NEP89 quenched the two films, and PET-MAD relaxed them, and then, with every mass set to 25 u, melted the middle of the stack at 5000 K, held it at 3200 K for 4.5 ps, cooled it to 1400 K in 9 ps and then to 100 K, and relaxed it. r²SCAN in our DFT code at 500 eV (PAW, Γ point, dipole correction) then relaxed it for up to 12 steps, towards 0.12 eV/Å. Atoms tagged 0 stayed where the potentials put them, and those tagged 2 moved as one body. The undoped stacks' and crystalline oxides' values were calculated beforehand in our DFT code, with the same PAW files. A threshold shift is the vacuum step of a blank, which is the same stack with a layer of HfO₂, less this stack's. The learned potential is poor for open 4f shells, so it melted Y in place of Dy, and only the DFT relaxation tells the two apart. There Dy is trivalent, with its 4f electrons held in the core, so their levels are left out of the gap.", "check_against_measurements": "This method missed its check: for six elements, differences between mean shifts were 0.32 V off, where 0.25 was allowed and predicting no change gives 0.44. That supports a large change's direction, and not its size. The other quantities are unchecked. Measured with Dy alone, in other stacks: about −0.25 V from a 1 nm cap, of which an unknown share reached the interface (Van Elshocht et al., Journal of Vacuum Science and Technology B 27, 209, 2009). No measured shift was compared for Lu.", "limits": "There is no silicon channel, gate metal or fixed charge, and the layer was put at the interface by hand. The potentials have no explicit long-range electrostatics. PET-MAD's energies favour large dipoles more than r²SCAN's do, so it probably exaggerates differences between layers. The slab's free faces can set its gap. The melt's height is fixed by an assumed volume for each oxide, which the added thickness mostly repeats.", "note": "This is one small glass. Its step scatters from glass to glass by 0.6 to 1.2 V, depending on the layer, so only the mean of many is a prediction. A state's shares are as our DFT code divides it among the atoms, and another division would give other shares.", "caution": "Some of these results are doubtful; see the notes after them.", "zero_of_the_shifts": "The blank only adds HfO₂ to HfO₂, which should shift nothing, yet its vacuum step lies 0.26 ± 0.05 V from that of the stack with no layer, for an unknown cause. So the zero of these shifts is unsure by about that much, and those from the blank were mostly more negative than the measured ones.", "threshold_shift_of_all_cells_V": {"mean": -0.386, "standard_error": 0.072, "cells": 128, "mean_from_the_stack_with_no_layer": -0.121}, "r2SCAN": {"vacuum_step_hafnia_less_silica_eV": -0.398, "slab_gap_eV": 4.132, "highest_filled_state_shares": {"Si": 0.0, "O": 0.92, "Hf": 0.03, "Dy": 0.02, "Lu": 0.02}, "lowest_empty_state_shares": {"Si": 0.03, "O": 0.49, "Hf": 0.39, "Dy": 0.05, "Lu": 0.04}, "threshold_shift_V": -0.869, "largest_force_left_eV_per_angstrom": 0.07, "dopants": {"Dy": {"effective_coordination_number": 5.31, "oxygen_bond_angstrom": 2.277, "share_of_its_oxygens_on_Si": 0.62, "share_of_its_oxygens_on_Hf": 0.38}, "Lu": {"effective_coordination_number": 4.69, "oxygen_bond_angstrom": 2.16, "share_of_its_oxygens_on_Si": 0.62, "share_of_its_oxygens_on_Hf": 0.25}}, "Si_O_Si_bridges": 39, "oxygens_on_one_Si": 18, "O_O_bonds": 0}, "structure_from_the_learned_potentials": {"cell_angstrom": [10.5, 10.5, 29.0], "elements": "Si O Si O O O O O O Si O O Si O O O Si O O O Si O O O Si O O O O O Si O Si Si Si Si Si Si O O O O O Si Si O O O Si O O Si O Si Si O O Si O Si O O O O Si O O O O O Si O O O O Hf O O O O Hf O O Hf O Hf Hf O O O O O Hf O Hf O Hf O Hf Hf Hf O Hf O Hf O Hf O Hf O O Hf O O Hf O Hf O O O O O O Hf Hf Hf Hf O O O O Hf O O O O O O O O O Hf O O O O O Dy Dy O Lu Lu O Lu Lu O O O Dy O O O O Dy", "tags": "11010110011110111000000011111010111100011100100100101001100110111001000112222112122212121111211211121212221122211211221112111221122222221111221211111111111111111111", "positions_angstrom": [[8.937, 3.989, 13.214], [6.991, 7.555, 15.53], [9.562, 9.841, 6.461], [8.293, 0.128, 12.238], [8.583, 8.67, 5.852], [9.561, 4.273, 14.683], [5.151, 9.312, 12.594], [3.155, 3.699, 8.016], [9.185, 4.072, 5.756], [1.472, 7.844, 11.807], [4.045, 9.172, 10.108], [5.433, 0.808, 11.083], [7.74, 8.343, 9.649], [2.905, 9.26, 7.748], [1.61, 6.229, 11.966], [5.866, 3.544, 10.022], [2.644, 9.359, 9.386], [1.441, 1.63, 7.451], [7.373, 2.01, 5.935], [2.531, 6.176, 7.466], [7.741, 3.559, 6.387], [5.068, 5.57, 7.745], [2.299, 7.861, 5.525], [6.284, 1.317, 8.207], [5.254, 9.737, 10.986], [1.33, 2.878, 9.765], [10.309, 0.902, 10.699], [6.039, 5.89, 11.386], [4.405, 7.833, 14.733], [8.574, 0.166, 7.477], [1.254, 7.004, 16.761], [7.752, 3.458, 8.042], [3.976, 8.996, 13.64], [6.891, 2.552, 9.162], [5.01, 4.734, 10.87], [5.542, 6.906, 15.58], [7.122, 0.737, 6.95], [2.515, 6.272, 5.848], [0.587, 4.054, 7.471], [3.596, 10.365, 14.399], [4.065, 4.326, 12.129], [1.695, 8.318, 10.238], [2.121, 0.061, 5.547], [1.067, 1.28, 5.882], [7.538, 6.51, 11.8], [4.037, 5.784, 5.371], [10.129, 0.573, 5.548], [2.149, 0.362, 9.693], [3.575, 5.255, 8.3], [0.416, 9.106, 6.972], [7.894, 1.768, 10.21], [7.108, 8.424, 6.551], [8.357, 5.302, 12.464], [5.492, 5.781, 6.185], [1.964, 9.177, 6.422], [8.216, 6.97, 10.358], [0.768, 8.378, 16.114], [1.657, 3.068, 8.188], [7.347, 8.009, 8.111], [1.301, 1.382, 10.567], [8.777, 9.583, 9.831], [6.373, 9.893, 6.392], [2.8, 8.207, 12.83], [3.795, 5.382, 9.892], [8.775, 0.452, 10.716], [0.985, 2.749, 5.173], [1.237, 5.369, 5.3], [6.443, 8.86, 10.411], [6.233, 7.219, 5.919], [6.572, 4.59, 5.859], [0.334, 4.105, 5.87], [7.615, 7.744, 12.804], [5.699, 9.525, 16.982], [2.407, 8.204, 22.006], [0.644, 3.271, 23.821], [4.156, 7.09, 22.293], [5.901, 5.684, 21.807], [0.624, 1.618, 20.25], [3.273, 9.964, 16.88], [7.66, 0.464, 23.758], [6.1, 10.425, 19.726], [4.152, 3.275, 23.82], [0.65, 0.462, 23.764], [4.149, 1.84, 22.295], [5.876, 1.326, 18.287], [0.656, 7.088, 22.3], [7.522, 2.855, 18.528], [7.648, 3.273, 23.817], [7.959, 9.657, 19.212], [0.206, 8.508, 12.491], [0.576, 6.729, 20.15], [7.522, 2.844, 16.514], [9.398, 4.423, 23.394], [9.183, 1.457, 17.9], [4.123, 2.841, 18.466], [2.394, 0.427, 21.81], [6.082, 6.199, 19.37], [5.24, 5.48, 14.86], [8.438, 0.952, 16.002], [2.398, 4.422, 23.395], [4.116, 8.538, 18.011], [5.9, 2.955, 22.0], [9.353, 5.955, 19.287], [4.148, 5.714, 23.761], [0.646, 1.837, 22.292], [4.162, 8.523, 23.821], [9.55, 0.418, 19.589], [7.807, 6.476, 17.976], [5.901, 4.424, 23.389], [7.655, 8.523, 23.819], [5.906, 8.207, 21.998], [7.362, 8.37, 17.398], [2.54, 1.656, 18.101], [9.399, 5.683, 21.814], [2.37, 5.994, 19.617], [4.056, 1.816, 20.209], [9.409, 9.676, 23.39], [9.409, 8.205, 22.006], [2.876, 4.384, 18.715], [1.533, 2.07, 15.608], [4.01, 9.778, 19.591], [0.66, 8.52, 23.827], [1.959, 6.02, 15.641], [4.88, 0.601, 15.99], [2.313, 0.56, 19.688], [7.651, 1.839, 22.288], [5.908, 9.672, 23.39], [5.96, 8.297, 19.071], [4.153, 6.785, 20.031], [5.903, 0.43, 21.807], [7.647, 5.716, 23.766], [7.656, 7.09, 22.294], [4.152, 0.464, 23.763], [2.397, 2.951, 22.009], [9.404, 0.43, 21.803], [2.392, 5.679, 21.811], [8.906, 4.102, 19.178], [5.917, 4.179, 18.833], [4.592, 2.568, 16.476], [7.735, 6.731, 20.302], [0.65, 5.712, 23.771], [2.407, 9.673, 23.395], [2.4, 7.323, 17.977], [9.398, 2.958, 22.001], [1.987, 1.865, 11.92], [2.011, 4.094, 13.831], [0.213, 5.982, 17.56], [9.053, 9.041, 13.701], [1.117, 0.051, 16.564], [0.727, 10.032, 18.782], [1.425, 4.117, 11.735], [0.831, 4.099, 15.676], [10.075, 3.442, 12.223], [6.118, 3.549, 15.095], [6.528, 1.286, 12.816], [6.731, 0.501, 14.978], [9.894, 0.486, 14.849], [4.963, 2.103, 14.068], [3.214, 5.901, 13.717], [7.572, 3.052, 13.478], [8.652, 9.554, 16.566], [5.111, 6.816, 17.175], [7.661, 1.556, 20.151], [2.798, 2.033, 13.887]]}, "structure_after_r2SCAN": {"cell_angstrom": [10.5, 10.5, 29.0], "elements": "Si O Si O O O O O O Si O O Si O O O Si O O O Si O O O Si O O O O O Si O Si Si Si Si Si Si O O O O O Si Si O O O Si O O Si O Si Si O O Si O Si O O O O Si O O O O O Si O O O O Hf O O O O Hf O O Hf O Hf Hf O O O O O Hf O Hf O Hf O Hf Hf Hf O Hf O Hf O Hf O Hf O O Hf O O Hf O Hf O O O O O O Hf Hf Hf Hf O O O O Hf O O O O O O O O O Hf O O O O O Dy Dy O Lu Lu O Lu Lu O O O Dy O O O O Dy", "tags": "11010110011110111000000011111010111100011100100100101001100110111001000112222112122212121111211211121212221122211211221112111221122222221111221211111111111111111111", "positions_angstrom": [[9.069, 4.068, 13.051], [7.274, 7.691, 15.242], [9.562, 9.841, 6.461], [8.411, 0.06, 12.157], [8.583, 8.67, 5.852], [9.728, 4.337, 14.502], [5.174, 9.46, 12.503], [3.155, 3.699, 8.016], [9.185, 4.072, 5.756], [1.485, 7.929, 11.809], [4.097, 9.131, 10.05], [5.428, 0.89, 10.931], [7.788, 8.353, 9.624], [2.905, 9.26, 7.748], [1.786, 6.332, 11.855], [5.945, 3.523, 10.022], [2.681, 9.413, 9.382], [1.441, 1.63, 7.451], [7.373, 2.01, 5.935], [2.531, 6.176, 7.466], [7.741, 3.559, 6.387], [5.068, 5.57, 7.745], [2.299, 7.861, 5.525], [6.284, 1.317, 8.207], [5.279, 9.812, 10.887], [1.343, 2.896, 9.749], [10.416, 0.873, 10.619], [6.004, 5.908, 11.318], [4.576, 7.993, 14.611], [8.574, 0.166, 7.477], [1.552, 7.147, 16.496], [7.752, 3.458, 8.042], [4.014, 9.156, 13.57], [6.935, 2.512, 9.16], [5.057, 4.678, 10.838], [5.806, 7.061, 15.31], [7.122, 0.737, 6.95], [2.515, 6.272, 5.848], [0.587, 4.054, 7.471], [3.612, 10.524, 14.318], [4.175, 4.212, 12.116], [1.67, 8.467, 10.253], [2.121, 0.061, 5.547], [1.067, 1.28, 5.882], [7.499, 6.539, 11.731], [4.037, 5.784, 5.371], [10.129, 0.573, 5.548], [2.31, 0.454, 9.692], [3.575, 5.255, 8.3], [0.416, 9.106, 6.972], [7.964, 1.696, 10.173], [7.108, 8.424, 6.551], [8.305, 5.379, 12.481], [5.492, 5.781, 6.185], [1.964, 9.177, 6.422], [8.198, 6.942, 10.294], [1.079, 8.504, 15.828], [1.657, 3.068, 8.188], [7.347, 8.009, 8.111], [1.388, 1.42, 10.565], [8.914, 9.518, 9.762], [6.373, 9.893, 6.392], [2.822, 8.349, 12.8], [3.791, 5.306, 9.901], [8.901, 0.382, 10.652], [0.985, 2.749, 5.173], [1.237, 5.369, 5.3], [6.526, 9.002, 10.339], [6.233, 7.219, 5.919], [6.572, 4.59, 5.859], [0.334, 4.105, 5.87], [7.499, 7.821, 12.651], [5.969, 9.569, 16.673], [2.718, 8.3, 21.667], [0.956, 3.366, 23.482], [4.467, 7.186, 21.953], [6.213, 5.78, 21.468], [0.942, 1.719, 19.911], [3.575, 10.171, 16.78], [7.972, 0.559, 23.419], [6.372, 10.551, 19.401], [4.463, 3.37, 23.48], [0.962, 0.557, 23.424], [4.461, 1.935, 21.955], [6.12, 1.381, 17.855], [0.967, 7.183, 21.96], [7.822, 2.972, 18.2], [7.959, 3.369, 23.478], [8.267, 9.802, 18.84], [0.161, 8.412, 12.516], [0.869, 6.854, 19.822], [7.754, 2.961, 16.201], [9.71, 4.519, 23.055], [9.46, 1.569, 17.562], [4.392, 3.024, 18.181], [2.706, 0.523, 21.47], [6.38, 6.311, 19.033], [5.482, 5.651, 14.567], [8.735, 1.096, 15.662], [2.709, 4.518, 23.055], [4.424, 8.646, 17.754], [6.211, 3.051, 21.66], [9.652, 6.05, 18.979], [4.46, 5.81, 23.421], [0.957, 1.933, 21.953], [4.474, 8.618, 23.482], [9.874, 0.544, 19.244], [8.131, 6.614, 17.652], [6.212, 4.52, 23.049], [7.967, 8.619, 23.48], [6.218, 8.303, 21.658], [7.675, 8.52, 17.142], [2.812, 1.871, 17.837], [9.71, 5.779, 21.474], [2.674, 6.134, 19.322], [4.429, 1.904, 19.871], [9.72, 9.771, 23.051], [9.721, 8.301, 21.666], [3.132, 4.538, 18.408], [1.783, 2.274, 15.423], [4.328, 9.863, 19.352], [0.972, 8.616, 23.487], [2.265, 6.135, 15.42], [5.203, 0.771, 15.833], [2.636, 0.66, 19.322], [7.963, 1.935, 21.949], [6.22, 9.768, 23.05], [6.279, 8.429, 18.8], [4.465, 6.907, 19.704], [6.215, 0.526, 21.468], [7.958, 5.811, 23.427], [7.967, 7.186, 21.954], [4.464, 0.559, 23.423], [2.708, 3.047, 21.67], [9.716, 0.526, 21.463], [2.704, 5.775, 21.472], [9.236, 4.192, 18.794], [6.227, 4.284, 18.538], [4.827, 2.807, 16.211], [8.037, 6.817, 19.969], [0.961, 5.808, 23.432], [2.719, 9.768, 23.055], [2.694, 7.461, 17.696], [9.71, 3.053, 21.662], [2.037, 1.934, 11.913], [2.122, 4.27, 13.667], [0.493, 6.109, 17.247], [8.959, 8.973, 13.725], [1.431, 0.184, 16.191], [1.018, 10.162, 18.429], [1.556, 4.234, 11.608], [1.014, 4.249, 15.519], [10.146, 3.648, 11.951], [6.342, 3.702, 14.84], [6.705, 1.306, 12.603], [7.013, 0.509, 14.729], [10.2, 0.646, 14.565], [5.245, 2.097, 13.942], [3.401, 6.041, 13.54], [7.794, 3.028, 13.29], [8.928, 9.641, 16.157], [5.442, 6.904, 16.922], [7.919, 1.671, 19.8], [3.091, 2.28, 13.731]]}, "notes_on_the_results": {"known_limit": "Where our DFT code holds a lanthanide's 4f shell in the core, it uses pslibrary's PAW files with an added f projector. That projector was set by agreement with VASP, so a repeat in VASP isn't wholly independent. "}, "run_times": ["melt and quench of 2 cells with the learned potential PET-MAD, 64 runs (164 atoms): 3,044 to 5,144 s each on 4 vCPUs (AMD EPYC).", "r²SCAN relaxation in our DFT code, 128 runs (164 atoms): 127 to 1,263 s each on 16 vCPUs (AMD EPYC, Intel Xeon).", "HSE06 single point in our DFT code, 4 runs (164 atoms): 567 to 900 s each on 16 vCPUs (AMD EPYC)."]}